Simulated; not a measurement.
{"series": "The hops that limit the travel of guests between the sites in β-Si3N4, at the charge -2", "what_changes": "the guest", "about": "These values are gathered from the members' own records, and the series may have further members that aren't given here. A pair of members is compared in the methods that have both. The methods disagree on it if two put it in opposite orders, each by more than any stated margin, and it's otherwise too close to tell if one is within that margin. Signs are counted likewise. A percentage is null where the mean size is within the margin. Agreement between methods doesn't show that they're right.", "quantities": [{"quantity": "the migration volume, in Å³", "methods_and_checks": ["Plane-wave PAW DFT, from supercells' stresses, with each method on its own lattice. This kind missed its check against measurements. The main methods missed five measured migration volumes, all small, by 93% of their mean size on average. Only one was in a host with a gap, germanium, where r²SCAN has the right sign but over twice the size. No saddle's anisotropy was checked. A migration volume can depend on the supercell's size, mostly in oxides and Ge. In r²SCAN a larger supercell changed 13 of 77 migration volumes by over 10% and 0.5 Å³, with a median of 19% among those. Ten of them were among the 32 in oxides, and two among the five in Ge."], "members": [{"member": "an interstitial C", "note": "In its lowest form the added C has taken a site of N, and the atom between the sites is the N that it ousted.", "r²SCAN": -1.8, "HSE06": -1.8, "PBEsol": -1.6}, {"member": "an interstitial O", "r²SCAN": -2.2, "HSE06": -2.1, "PBEsol": -2.1}, {"member": "an interstitial S", "r²SCAN": -0.1, "HSE06": -0.1, "PBEsol": -0.1}], "agreement": {"margin": 0.7, "all methods": {"on_each_member's_sign": {"agree": 2, "disagree": 0, "too_close_to_tell": 1}, "on_each_pair's_order": {"agree": 2, "disagree": 0, "too_close_to_tell": 1}}, "HSE06 against r²SCAN": {"on_each_member's_sign": {"agree": 2, "disagree": 0, "too_close_to_tell": 1}, "on_each_pair's_order": {"agree": 2, "disagree": 0, "too_close_to_tell": 1}, "mean_difference": 0.0333, "mean_absolute_difference_as_percent_of_the_mean_size": 2.4, "mean_absolute_difference_in_changes_between_members_as_percent_of_their_mean_size": 4.8}, "PBEsol against r²SCAN": {"on_each_member's_sign": {"agree": 2, "disagree": 0, "too_close_to_tell": 1}, "on_each_pair's_order": {"agree": 2, "disagree": 0, "too_close_to_tell": 1}, "mean_difference": 0.1, "mean_absolute_difference_as_percent_of_the_mean_size": 7.3, "mean_absolute_difference_in_changes_between_members_as_percent_of_their_mean_size": 9.5}}}]}